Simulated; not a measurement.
{"formula": "CaAg3In2", "space_group": "Cmcm", "property": "electric field gradients and quadrupole couplings", "method": {"name": "r²SCAN", "program": "dft", "known_error": "In our tests on 74 crystals, 83 quadrupole couplings of various elements lay typically 10% from the measured ones, and within 25% four times in five, though small ones can be far off."}, "notes": ["The gradients are for atoms at rest. Vzz is the tensor's principal value of largest size. A coupling is the size of eQVzz/h, for the isotope's tabulated quadrupole moment Q (Stone, IAEA, INDC(NDS)-0833, 2021). A site's number counts its element's sites in the structure's order.", "Spin–orbit coupling is left out, which can move the gradients at and beside In. In our tests it moved some heavy elements' by next to nothing, and Bi's in Bi₂Se₃ by over half."], "caution": "Some of these results are doubtful; see the notes after them.", "structure": {"cell": {"a": 10.74, "b": 8.484, "c": 6.064}, "sites": [["Ca", "4c", 0, 0.1519, 0.25], ["Ag", "4c", 0, 0.5179, 0.25], ["Ag", "8g", 0.1344, 0.793, 0.25], ["In", "8e", 0.2772, 0, 0]], "relaxed_in": "r²SCAN", "starting_structure": "a guess, made by putting other elements into a known structure and scaling its cell"}, "values": {"sites": {"Ca": {"Vzz_1e21_V_per_m2": 1.15, "asymmetry": 0.19, "isotope": "43Ca", "quadrupole_coupling_size_MHz": 1.13, "highest_NQR_line_MHz": 0.242}, "Ag1": {"Vzz_1e21_V_per_m2": 4.35, "asymmetry": 0.32}, "Ag2": {"Vzz_1e21_V_per_m2": -4.36, "asymmetry": 0.36}, "In": {"Vzz_1e21_V_per_m2": -7.12, "asymmetry": 0.94, "Vzz_axis": "along a", "isotope": "115In", "quadrupole_coupling_size_MHz": 133, "highest_NQR_line_MHz": 20.5}}}, "ground_state": {"method": "r²SCAN", "program": "dft", "energy_above_hull_meV_per_atom": 111, "magnetic_order": "none"}, "notes_on_the_results": {"notes": ["By Löwdin's projections, In's p orbital along the axis of Vzz holds 0.98 electrons, and the two across it 0.80 each on average. These counts move charge from anions to cations, so they compare only between sites with like neighbours, and to about 0.03 electron. In our tests an imbalance of under 0.2 electron followed the gradient poorly.", "At Ca, Ag1 and Ag2, a coarser mesh of k-points may change the gradient by up to a quarter, or by 0.04 × 10²¹ V/m² where it is small.", "Where the asymmetry is near 1, Vzz's sign and axis say little.", "The remaining notes are on the crystal's structure and ground state.", "The crystal's relaxation moved far from the starting structure.", "Another structure of this formula, one from Alexandria in space group C2/m, lies 77 meV per atom below the crystal."]}, "run_times": {"this_property": ["r²SCAN single point with electric field gradients, 2 runs (12 atoms): 13 s (336 k-points) and 37 s (672 k-points) on 16 vCPUs (Intel Xeon).", "r²SCAN single point (12 atoms, 336 k-points): 17 s on 16 vCPUs (Intel Xeon).", "Together these used 18 vCPU-minutes."]}}